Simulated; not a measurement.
{"formula": "Ba2Ni2Cu", "space_group": "Immm", "property": "magnetic ground state among collinear orders", "method": {"name": "r²SCAN", "program": "dft", "known_error": "On metals of V to Ni other than oxides and halides in our tests, it told rightly whether a magnet has a net moment or is an antiferromagnet in 82 of 96, made strong magnets' net moments 14% too large on average, and gave moments to 13 of 22 that have no magnetic order. Its competing phases and elements may have used any of our builds. Put on one zero, their energies agreed within 0.13 meV per atom in nine of ten, but about one magnetic run in fifty ended in another state."}, "caution": "Some of these results are doubtful; see the notes after them.", "structure": {"cell": {"a": 4.381, "b": 5.651, "c": 9.513}, "sites": [["Ba", "4i", 0, 0, 0.3135], ["Ni", "4g", 0, 0.2053, 0], ["Cu", "2b", 0, 0.5, 0.5]], "relaxed_in": "r²SCAN", "starting_structure": "a guess, made by putting other elements into a known structure and scaling its cell"}, "values": {"magnetic_order": "none", "kind_of_order_is_decided_in_this_method": true, "net_moment_μB_per_formula_unit": 0.0}, "ground_state": {"method": "r²SCAN", "program": "dft", "energy_above_hull_meV_per_atom": 114}, "notes_on_the_results": {"notes": ["Another structure of this formula, one from Alexandria in space group R-3m, lies 110 meV per atom below the crystal.", "No lower state came from starting with parallel or opposed spins."]}}